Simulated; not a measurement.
{"formula": "Cs2BaTa6O3Br15", "space_group": "P-31c", "property": "magnetic ground state among collinear orders", "method": {"name": "r²SCAN+rVV10", "program": "dft", "known_error": "On oxides and halides that come out as metals without a U in our tests, it told rightly whether a magnet has a net moment or is an antiferromagnet in 25 of 44, and gave moments to 32 of 38 that have no magnetic order. Its competing phases and elements may have used any of our builds. Put on one zero, their energies agreed within 0.13 meV per atom in nine of ten, but about one magnetic run in fifty ended in another state."}, "notes": ["The moments are spins alone, and a site's is that within a sphere whose radius is about 0.4 of its atom's shortest bond.", "The values with spin–orbit coupling rest on a further run, with no atom moved and the spins started along c. All the others leave it out.", "The ground state's band edges weren't searched for again with spin–orbit coupling, so its gap with that may be too wide. The ground state's two gaps alone don't show whether spin–orbit coupling has inverted the bands.", "Without a U, r²SCAN+rVV10 can turn an insulating oxide or halide with moments into a metal.", "r²SCAN+rVV10 can give a metal moments that are too large, or that the real one lacks, and can choose the wrong order."], "caution": "Some of these results are doubtful; see the notes after them.", "values": {"magnetic_order": "ferromagnetic", "kind_of_order_is_decided_in_this_method": false, "net_moment_μB_per_formula_unit": 1.0, "magnetisation_T": 0.016, "site_moments_μB": {"Ta": 0.04}, "spin_polarisation_at_fermi_level_percent": -100, "whole_band_gap_of_the_insulating_spin_eV": 1.78, "with_spin_orbit": {"net_spin_moment_μB_per_formula_unit": 0.96}, "without_it_on_the_same_k_points": {"net_spin_moment_μB_per_formula_unit": 1.0}, "list_of_orders": [{"order": "parallel spins", "energy_meV_per_magnetic_atom": 0}, {"order": "no moments", "energy_meV_per_magnetic_atom": 15.7}]}, "structure": {"cell": {"a": 9.727, "c": 17.886}, "sites": [["Cs", "4f", "1/3", "2/3", 0.5454], ["Ba", "2c", "1/3", "2/3", 0.25], ["Ta", "12i", 0.0147, 0.1846, 0.1838], ["O", "6h", 0.1713, 0.8287, 0.25], ["Br", "6h", 0.7893, 0.2107, 0.25], ["Br", "12i", 0.0159, 0.2217, 0.9155], ["Br", "12i", 0.061, 0.4511, 0.111]], "relaxed_in": "r²SCAN+rVV10", "starting_structure": "a calculated one from the Materials Cloud three-dimensional crystals database, as copied in the data set Massive Atomic Diversity"}, "ground_state": {"method": "r²SCAN+rVV10", "program": "dft", "energy_above_hull_meV_per_atom": 2}, "notes_on_the_results": {"notes": ["By their coarse meshes of k-points, the list's energies can be several meV off.", "The polarisation is averaged over about 0.1 eV, and is negative since it favours the minority spin.", "The magnetic order is undecided, since a rougher run with opposed spins, which are slight within the atomic spheres, ended near or below parallel spins and wasn't followed up. The values are for the lowest of the other states.", "No state is clearly lower than this one, of those found from eight collinear starts. The list's distances and energies, per Ta, are from rougher runs with fewer k-points, on the structure relaxed from parallel spins. With the full k-points, and relaxed only where that promised a gain, the best other state lies 15.8 meV per Ta higher. Most of the moment lies outside the spheres of the atoms that count as magnetic, so these energies aren't couplings between those atoms' spins. One rougher run, whose opposed spins are slight within the atomic spheres, ended level with parallel spins, and isn't counted among the other states. So parallel spins may lead by less or not at all.", "The ground state's Fermi level lies less than 0.1 eV above a gap of about 0.4 eV, with 2 electrons between them for every 54 atoms, and less than 0.1 eV below a gap of about 1.4 eV, with 2 holes between them for every 54 atoms. It is a half-metal, with its gap in the majority spin."]}}